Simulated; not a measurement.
{"formula": "K2NaMgF6", "space_group": "Fm-3m", "property": "relaxed structure and formation energy", "method": {"name": "r²SCAN", "program": "dft", "known_error": "On oxides and halides in our tests, it missed measured formation enthalpies by 0.07 eV per atom and volumes by 1% on average. Its competing phases and elements may have used any of our builds. Put on one zero, their energies agreed within 0.13 meV per atom in nine of ten, but about one magnetic run in fifty ended in another state."}, "notes": ["A learned potential took the relaxation's first steps, and DFT finished it. No distortion of lower symmetry was looked for, except any that an order of spins or orbitals brings, so the crystal may be unstable against one.", "The hull is built from a list of measured and predicted phases of these elements, in the same method. Most of those were relaxed by a learned potential and then loosely by DFT, which in a few left the potential's cell as it was.", "The states at the Fermi level are averaged over about 0.1 eV.", "The formation energy is relative to bcc K, bcc Na, hcp Mg and F₂ molecules.", "Our list of phases has no other structure of this formula, so none was compared.", "r²SCAN can give a metal moments that are too large, or that the real one lacks, and can choose the wrong order."], "caution": "Some of these results are doubtful; see the notes after them.", "structure": {"cell": {"a": 8.298}, "sites": [["K", "8c", 0.25, 0.25, 0.25], ["Na", "4a", 0, 0, 0], ["Mg", "4b", 0.5, 0.5, 0.5], ["F", "24e", 0.2647, 0, 0]], "relaxed_in": "r²SCAN", "before_relaxation": {"source": "a calculated one from the Alexandria database", "space_group": "Fm-3m", "cell": {"a": 8.476}, "sites": [["K", "8c", 0.25, 0.25, 0.25], ["Na", "4a", 0, 0, 0], ["Mg", "4b", 0.5, 0.5, 0.5], ["F", "24e", 0.2658, 0, 0]]}}, "values": {"formation_energy_eV_per_atom": -2.93, "energy_above_hull_meV_per_atom": 64, "cohesive_energy_eV_per_atom": 3.91, "band_gap_eV": 0.0, "states_at_fermi_level_per_eV_per_atom": 0.81, "unenhanced_sommerfeld_coefficient_mJ_per_K2_per_mol_of_atoms": 1.91, "density_g_per_cm3": 2.78, "volume_Å3_per_atom": 14.28, "magnetic_order": "ferromagnetic", "kind_of_order_is_decided_in_this_method": false, "net_moment_μB_per_formula_unit": 1.0, "dimensions_of_bonding": 3, "is_polar": false, "nearest_neighbours_Å": {"Mg–F": 1.95, "Na–F": 2.2, "K–F": 2.94}, "neighbours": {"K": "12 F at 2.94 Å [KF₁₂ cuboctahedron]", "Na": "6 F at 2.20 Å [NaF₆ octahedron]", "Mg": "6 F at 1.95 Å [MgF₆ octahedron]", "F": "1 Mg at 1.95 Å, 1 Na at 2.20 Å and 4 K at 2.94 Å"}, "shortest_distances_of_other_pairs_Å": {"K–Na": 3.59, "K–Mg": 3.59}, "lowest_mixture_of_other_formulas": [{"formula": "KMgF3", "space_group": "Pm-3m", "share_of_atoms": 0.5, "formation_energy_eV_per_atom": -3.577, "structure_is_from": "the Materials Project"}, {"formula": "KF2", "space_group": "I4/mmm", "share_of_atoms": 0.3, "formation_energy_eV_per_atom": -2.048, "structure_is_from": "our own calculations"}, {"formula": "NaF", "space_group": "Fm-3m", "share_of_atoms": 0.2, "formation_energy_eV_per_atom": -2.951, "structure_is_from": "the Materials Project"}], "energy_above_that_mixture_meV_per_atom": 64}, "notes_on_the_results": {"notes": ["Through its 6 F, Na shares corners with 6 Mg. Through its 6 F, Mg shares corners with 6 Na. That count leaves out K.", "The magnetic order is undecided, since the lowest states are too close to rank with confidence.", "The crystal's carriers and moments are those of holes in its anions' p bands. A functional without exact exchange spreads such holes too far, and so can a hybrid on the same symmetric structure. A real crystal would probably trap them, on single anions or in bonds between two, and not be a magnetic metal."]}, "run_times": {"relaxation_and_ground_state": ["The learned potential PET-MAD, first guess at the structure, which DFT may not use (10 atoms): 8 s on 4 vCPUs (AMD EPYC).", "r²SCAN single point, 17 runs: from 5 s (10 atoms, 5×5×5 k-mesh, light settings) to 32 s (10 atoms, 5×5×5 k-mesh, spin-polarised, light settings) on 4 vCPUs (Intel Xeon), summing to 4.6 min.", "r²SCAN single point, 2 runs (20 atoms, spin-polarised): 13 s (64 k-points, light settings) and 18 s (432 k-points) on 16 vCPUs (Intel Xeon).", "r²SCAN relaxation, 2 runs (spin-polarised): 14 s (10 atoms, 7×7×7 k-mesh, 5 steps) and 26 s (20 atoms, 432 k-points, 4 steps) on 16 vCPUs (Intel Xeon).", "r²SCAN single point with band energies (10 atoms, 864 k-points, bands at 68 k-points, spin-polarised): 13 s on 16 vCPUs (Intel Xeon).", "r²SCAN single point with band energies (10 atoms, 864 k-points, bands at 2 k-points, spin-polarised): 18 s on 4 vCPUs (Intel Xeon).", "Together these used 43 vCPU-minutes."]}}